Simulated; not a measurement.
{"formula": "La2NCl3", "space_group": "Ibam", "property": "surface energy and band edges", "of": {"face": "(0 1 1)", "termination": "La, with Cl at 0.58 Å beneath it as cut"}, "method": {"name": "r²SCAN on a slab, with HSE06 for the band edges that are marked so", "program": "dft", "known_error": "In our tests on ten faces, ionisation energies were on average 0.4 eV off in HSE06 and 0.8 in r²SCAN, and up to 1.1 and 1.7 too low (MgO), and seven faces' affinities 0.3 and 0.4 eV off on average, and up to 0.9 and 1.2; the surface energy is untested."}, "notes": ["The cut breaks 11.4 La–Cl (3.02 to 3.40 Å) and 3.8 La–N (2.36 Å) bonds per nm², for the two new faces together.", "The slab is bare and stoichiometric. A learned potential (PET-OMat) chose its cut and starting positions, from which r²SCAN relaxed it, with its middle held. A reconstruction may have been missed.", "The remaining notes are on the crystal's structure and ground state.", "The gap of a halide in r²SCAN is typically 25 to 35% too narrow, by our tests."], "caution": "The crystal's structure or ground state is in some doubt; see the notes after the results.", "values": {"surface_energy_J_per_m2": 0.54, "ionisation_energy_eV": 4.96, "electron_affinity_eV": 1.19, "ionisation_energy_hse06_eV": 5.43, "electron_affinity_hse06_eV": 0.96, "gap_at_face_eV": 3.77, "tensile_surface_stress_averaged_over_directions_N_per_m": -0.1, "outer_atoms_move_out_from_slab_middle_A": {"La": -0.51}}, "structure": {"cell": {"a": 6.946, "b": 13.829, "c": 6.171}, "sites": [["La", "8j", 0.177, 0.0937, 0], ["N", "4a", 0, 0, 0.25], ["Cl", "4b", 0.5, 0, 0.25], ["Cl", "8j", 0.1886, 0.8031, 0]], "relaxed_in": "r²SCAN", "starting_structure": "a calculated one from the Materials Project", "slab": {"atoms": 36, "thickness_A": 16.9, "surface_cell": {"a": 6.95, "b": 8.33, "gamma": 114.6}}}, "ground_state": {"method": "r²SCAN", "program": "dft", "energy_above_hull_meV_per_atom": 0, "magnetic_order": "none"}, "notes_on_the_results": {"notes": ["The remaining notes are on the crystal's structure and ground state.", "Learned potentials relaxed some other structures of this formula and put them higher, and DFT didn't calculate them, so one may still be lower."]}, "run_times": {"this_property": ["The learned potential PET-OMat, first guess at the structure, which DFT may not use (12 atoms): 8 s on 4 vCPUs (AMD EPYC).", "The learned potential PET-OMat, screening and relaxations of candidate slabs, 3 runs (at most 128 atoms): from 29 s (1 face) to 5.8 min (12 faces) on 16 vCPUs, summing to 7.7 min.", "r²SCAN relaxation in a fixed cell, 6 runs (cell with vacuum): from 11 s (36 atoms, 9 k-points, 2 steps) to 19 s (36 atoms, 6 k-points, 6 steps) on 16 vCPUs (AMD EPYC), summing to 90 s.", "r²SCAN single point, 8 runs: from 12 s (12 atoms, 48 k-points) to 30 s (24 atoms, 12 k-points, cell with vacuum) on 4 vCPUs (AMD EPYC), summing to 2.5 min.", "r²SCAN single point, 4 runs (cell with vacuum): from 11 s (24 atoms, 9 k-points) to 16 s (36 atoms, 12 k-points) on 16 vCPUs (AMD EPYC), summing to 53 s.", "r²SCAN single point with band energies, 3 runs (36 atoms, cell with vacuum): from 27 s (12 k-points, bands at 16 k-points) to 44 s (12 k-points, bands at 20 k-points) on 16 vCPUs (AMD EPYC), summing to 1.8 min.", "r²SCAN single point with band energies, 2 runs (12 atoms, bands at 1 k-point): 5 s (16 k-points) and 7 s (32 k-points) on 4 vCPUs (AMD EPYC).", "HSE06 single point with band energies (12 atoms, 16 k-points, bands at 2 k-points): 12 s on 16 vCPUs (AMD EPYC).", "HSE06 single point, 3 runs (24 atoms, 4 k-points, cell with vacuum): 27 to 41 s each on 16 vCPUs, summing to 1.7 min.", "Together these used 3.9 vCPU-hours.", "These runs were for 3 cuts of its faces together."]}}